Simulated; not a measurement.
{"formula": "Na3CeSc2S6", "space_group": "C2/m", "property": "Bader charges", "method": {"name": "r²SCAN, with Bader's analysis of the density", "program": "our DFT code", "known_error": "In our tests on over 100 crystals, our DFT code's and VASP's mean charges of an element differed by 0.01 e in the median, and by about 0.3 e at most, in perchlorates, where our DFT code's match a calculation with all the electrons."}, "notes": ["A Bader charge is not an oxidation state: in a salt it's usually smaller, and in an alloy it also counts how the atoms share the space.", "Our own script averages the atoms' charges, and gives any maximum of the density on a bond between two like atoms of a non-metal or metalloid to those atoms.", "The remaining notes are on the crystal's structure and ground state.", "r²SCAN leaves the 4f electron of trivalent Ce at the Fermi level, which can make an insulator a metal. A partly filled 4f shell has several states in r²SCAN, and a calculation can end in one that is up to 0.1 eV per atom above the lowest.", "Beside the open 4f shell of trivalent Ce, Eu or Yb, the gap in r²SCAN usually opens at the 4f levels, and was 4 to 8 times too narrow in our tests on five oxides.", "r²SCAN can choose the wrong magnetic order, or give one to a crystal that really has none."], "caution": "The crystal's structure or ground state is in some doubt; see the notes after the results.", "structure": {"cell": {"a": 6.757, "b": 11.711, "c": 6.971, "beta": 109.01}, "sites": [["Na", "2a", 0, 0, 0], ["Na", "4g", 0, 0.3359, 0], ["Ce", "2d", 0, 0.5, 0.5], ["Sc", "4h", 0, 0.1674, 0.5], ["S", "4i", 0.2191, 0, 0.7233], ["S", "8j", 0.2523, 0.3222, 0.7219]], "relaxed_in": "r²SCAN", "starting_structure": "a calculated one from the Alexandria database"}, "values": {"mean_charges_e": {"Na": 0.86, "Ce": 1.86, "Sc": 1.9, "S": -1.37}, "mean_basin_volumes_Å3": {"Na": 9.3, "Ce": 19.6, "Sc": 10.4, "S": 32.1}}, "ground_state": {"method": "r²SCAN", "program": "our DFT code", "energy_above_hull_meV_per_atom": 24, "magnetic_order": "ferromagnetic", "kind_of_order_is_decided_in_this_method": false}, "notes_on_the_results": {"notes": ["The remaining notes are on the crystal's structure and ground state.", "The magnetic order is undecided, since the lowest states are too close to rank with confidence."]}, "run_times": {"this_property": ["Our DFT code, r²SCAN single point with Bader charges (12 atoms, 160 k-points, spin-polarised): 29 s on 16 vCPUs (Intel Xeon)."]}}